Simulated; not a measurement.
{"formula": "LaMn9Si4", "space_group": "I4/mcm", "property": "electric field gradients and quadrupole couplings", "method": {"name": "r²SCAN", "program": "dft", "known_error": "In our tests on 74 crystals, none a known magnet or with a U, 83 quadrupole couplings lay typically 10% from the measured ones, but small ones can be far off, and in four salts with nearly degenerate d orbitals Fe's Mössbauer splittings were mostly 1.6 to 3 times too large."}, "notes": ["The gradients are for atoms at rest. Vzz is the tensor's principal value of largest size. A coupling is the size of eQVzz/h, for the isotope's tabulated quadrupole moment Q (Stone, IAEA, INDC(NDS)-0833, 2021). A site's number counts its element's sites in the structure's order.", "The gradients are those of the magnetic state, whose order, uneven filling of the orbitals or slight distortion can give a site a gradient or an asymmetry that the structure's symmetry forbids. Where it makes a site's atoms differ, the largest is given. An NQR line leaves out the hyperfine field of that order, which would split it.", "The remaining notes are on the crystal's structure and ground state.", "r²SCAN can give a metal moments that are too large, or that the real one lacks, and can choose the wrong order.", "r²SCAN's large moments on Mn made several metals' volumes over 5% too large in our tests."], "caution": "Some of these results are doubtful; see the notes after them.", "values": {"sites": {"La": {"Vzz_1e21_V_per_m2": 0.9, "asymmetry": 0.0, "isotope": "139La", "quadrupole_coupling_size_MHz": 4.47, "highest_NQR_line_MHz": 0.959}, "Mn1": {"Vzz_1e21_V_per_m2": 1.54, "asymmetry": 0.45, "Vzz_axis": "at right angles to c", "isotope": "55Mn", "quadrupole_coupling_size_MHz": 12.3, "highest_NQR_line_MHz": 3.55}, "Mn2": {"Vzz_1e21_V_per_m2": -3.56, "asymmetry": 0.62, "Vzz_axis": "at right angles to c (towards a neighbouring Mn)", "isotope": "55Mn", "quadrupole_coupling_size_MHz": 28.4, "highest_NQR_line_MHz": 8.0}, "Mn3": {"Vzz_1e21_V_per_m2": -3.94, "asymmetry": 0.34, "Vzz_axis": "at 23° to its shortest bond (to Si)", "isotope": "55Mn", "quadrupole_coupling_size_MHz": 31.4, "highest_NQR_line_MHz": 9.23}, "Si": {"Vzz_1e21_V_per_m2": -1.98, "asymmetry": 0.35}}}, "structure": {"cell": {"a": 8.181, "c": 12.113}, "sites": [["La", "4a", 0, 0, 0.25], ["Mn", "4d", 0, 0.5, 0], ["Mn", "16k", 0.0681, 0.1998, 0], ["Mn", "16l", 0.1272, 0.6272, 0.3191], ["Si", "16l", 0.1647, 0.6647, 0.119]], "relaxed_in": "r²SCAN", "starting_structure": "a calculated one from the Alexandria database"}, "ground_state": {"method": "r²SCAN", "program": "dft", "energy_above_hull_meV_per_atom": 39, "magnetic_order": "antiferromagnetic"}, "notes_on_the_results": {"notes": ["By Löwdin's projections, Mn1's d orbitals hold 6.09 electrons, and dxy + dx²−y² − (dxz + dyz)/2 − dz² is 0.00, with z along the axis of Vzz; Mn2's d orbitals hold 5.68 electrons, and dxy + dx²−y² − (dxz + dyz)/2 − dz² is −0.05, with z along the axis of Vzz; Mn3's d orbitals hold 5.79 electrons, and dxy + dx²−y² − (dxz + dyz)/2 − dz² is −0.06, with z along the axis of Vzz. These counts move charge from anions to cations, so they compare only between sites with like neighbours, and to about 0.03 electron. A positive imbalance makes Vzz more positive, but uneven p orbitals, which aren't counted, often outweigh it.", "At La and Si, a coarser mesh of k-points may change the gradient by up to a quarter, or by 0.04 × 10²¹ V/m² where it is small."]}, "run_times": {"this_property": ["r²SCAN single point with electric field gradients, 2 runs (56 atoms, spin-polarised): 75 s (64 k-points) and 3.7 min (150 k-points) on 16 vCPUs.", "r²SCAN single point (56 atoms, 108 k-points, spin-polarised): 3.6 min on 16 vCPUs (Intel Xeon).", "Together these used 2.3 vCPU-hours."]}}